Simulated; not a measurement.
{"formula": "Cs2BaCu2F7", "space_group": "I4/mmm", "property": "magnetic ground state among collinear orders", "method": {"name": "r²SCAN+U (U = 3 eV on Cu)", "program": "dft", "known_error": "It can choose the wrong order, or give one to a crystal that really has none, and on three antiferromagnets of divalent Cu in our tests, r²SCAN with a U made the strongest coupling 1.3 to 1.9 times the measured one. Its competing phases and elements may have used any of our builds. Put on one zero, their energies agreed within 0.13 meV per atom in nine of ten, but about one magnetic run in fifty ended in another state."}, "notes": ["The moments are spins alone, and a site's is that within a sphere whose radius is about 0.4 of its atom's shortest bond.", "A label such as F1 counts that element's sites, in the structure's order.", "In our tests on five chlorides and bromides, the gap in r²SCAN with a U was up to 1.5 eV too narrow. We have tested no fluoride, whose gap may be several eV too narrow."], "caution": "Some of these results are doubtful; see the notes after them.", "structure": {"cell": {"a": 4.304, "c": 22.151}, "sites": [["Cs", "4e", 0, 0, 0.1813], ["Ba", "2a", 0, 0, 0], ["Cu", "4e", 0, 0, 0.4087], ["F", "2b", 0, 0, 0.5], ["F", "4e", 0, 0, 0.3191], ["F", "8g", 0, 0.5, 0.0797]], "relaxed_in": "r²SCAN+U (U = 3 eV on Cu)", "starting_structure": "a calculated one from the Alexandria database"}, "values": {"magnetic_order": "antiferromagnetic", "kind_of_order_is_decided_in_this_method": true, "net_moment_μB_per_formula_unit": 0.0, "site_moments_μB": {"Cu": [0.4, -0.4], "F1": [0.06, -0.06]}, "list_of_orders": [{"order": "the ground state's order (spins opposed in none of the Cu–Cu pairs at 4.04 Å, all at 4.30 Å and half at 7.66 Å)", "energy_meV_per_magnetic_atom": -4.4}, {"order": "spins opposed in none of the Cu–Cu pairs at 4.04 Å, half at 4.30 Å and half at 7.66 Å", "energy_meV_per_magnetic_atom": -2.7}, {"order": "parallel spins", "energy_meV_per_magnetic_atom": 0}, {"order": "spins opposed in none of the Cu–Cu pairs at 4.04 Å, none at 4.30 Å and all at 7.66 Å", "energy_meV_per_magnetic_atom": 0.0}, {"order": "spins opposed in all of the Cu–Cu pairs at 4.04 Å, all at 4.30 Å and half at 7.66 Å", "energy_meV_per_magnetic_atom": 70}]}, "ground_state": {"method": "r²SCAN+U", "program": "dft", "energy_above_hull_meV_per_atom": 57}, "notes_on_the_results": {"notes": ["By their coarse meshes of k-points, the list's energies can be several meV off.", "The lowest calculated mixture of competing phases rests on the fitted energy of Cu, with which that metal's compounds are usually off by 0.1 eV for each of its atoms, and seldom by over 0.3. Alloys and other metal-rich compounds of Cu are left out in r²SCAN+U, and one of them might lower the mixture.", "Spins are parallel out to 4.04 Å, and opposed in all of the Cu–Cu pairs at 4.30 Å and in all at 5.91 Å. The spins form alternating (110) layers, 3.0 Å apart. The pairs that F bridges at over 140° are Cu–F–Cu at 4.04 Å (180°), all parallel; and Cu–F–Cu at 4.30 Å (166°), all opposed.", "This is the lowest state found from ten collinear starts. The list's distances and energies, per Cu, are from rougher runs with fewer k-points, on the structure relaxed from parallel spins. With the full k-points, and relaxed only where that promised a gain, this state lies 4.3 meV per Cu below parallel spins. Relaxing this order promised next to no gain, so its structure is the one to which the parallel start relaxed. The list leaves out further states, from +22 up. In the list, the states at 0, 0.0 and +70 are metals.", "The electrons with a U may settle in several states, and this is the lowest that a search found in this cell."]}}